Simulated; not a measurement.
{"formula": "V2O5", "space_group": "Pnma", "property": "point defect", "of": {"defect": "Ce on V's site", "site": ["V", "4c", 0.0703, 0.25, 0.1064]}, "method": {"name": "HSE06 supercell at one k-point, with the atoms held where r²SCAN+rVV10 left them after a search in PBEsol, and corrected for its size", "program": "VASP 6.6.1, with our DFT code for the band gap and the permittivities, and pydefect 0.10.1 for the correction", "known_error": "Levels of a 4f shell weren't checked against measurement, but in r²SCAN Eu's lay 1.1 and 2.9 eV nearer the valence band, in two crystals, than an empirical model of spectra puts them."}, "notes": ["Where Ce has a partly filled d or f shell, its levels are less sure, since its structures and spins are r²SCAN's, and a hybrid too can misplace such a shell. Spin–orbit coupling is left out, though it is strong in the f shell of Ce.", "This Ce has no valence electron left to give once the defect's charge is −1, so at +1 the further holes are on the host's atoms, some of which may have formed a new bond. Only the nearest neighbours are listed, so longer bonds may be left out.", "The remaining notes are on the crystal's structure and ground state.", "In our tests on thirteen oxides of pentavalent V, the gap in r²SCAN was from 13% narrower than the measured one to 30% wider, and more often wider."], "caution": "Some of these results are doubtful; see the notes after them.", "values": {"host_band_gap_eV": 3.56, "stable_charges": [1, 0, -1], "transition_levels": [{"charges": "+1/0", "above_valence_band_eV": 1.72, "below_conduction_band_eV": 1.84}, {"charges": "0/-1", "above_valence_band_eV": 1.81, "below_conduction_band_eV": 1.75}]}, "structure": {"cell": {"a": 9.897, "b": 3.555, "c": 9.849}, "sites": [["V", "4c", 0.0703, 0.25, 0.1064], ["V", "4c", 0.374, 0.25, 0.0168], ["O", "4c", 0.0711, 0.25, 0.5372], ["O", "4c", 0.2441, 0.25, 0.1437], ["O", "4c", 0.2882, 0.25, 0.8826], ["O", "4c", 0.4359, 0.25, 0.544], ["O", "4c", 0.4955, 0.25, 0.2523]], "relaxed_in": "r²SCAN+rVV10", "starting_structure": "a calculated one from the Materials Project"}, "ground_state": {"method": "r²SCAN+rVV10", "program": "our DFT code", "energy_above_hull_meV_per_atom": 26, "magnetic_order": "none"}, "notes_on_the_results": {"notes": ["Charges from +1 to −1 were calculated, in a supercell of 84 atoms whose images lie 9.8 Å apart. There, at one mean-value k-point, away from Γ, VASP relaxed nine defect structures with PBEsol, and then, with r²SCAN+rVV10, the best at each charge that the defect held. A relaxation stops, often at its first step in the second functional, once it is predicted to gain under 4 meV more in the first or 8 meV in the second, and that gain is counted. One that runs out of steps may have up to 50 meV left. The size correction (after Kumagai and Oba) uses a static permittivity of 7 to 21 by axis. Of two sites it is on the one that is lowest at a charge of −1, by 0.04 eV in PBEsol. Its other charges were started only there, and on another site its levels may differ.", "VASP then ran HSE06 on three of the defect's structures and on the perfect cell, with the atoms held. Those are the states that were stable in r²SCAN or might become so, and the hybrid hasn't tested any other charge. The valence-band top is the perfect cell's highest level, moved by r²SCAN's step from its k-point to the true top, and the gap of 3.6 eV is HSE06's by our DFT code.", "As the Fermi level rises through the gap, the defect's charge goes from +1 to 0, then −1. (+1/0) lies 1.72 eV above the valence-band top and 1.84 eV below the conduction-band bottom. (0/−1) lies 1.81 eV above the valence-band top and 1.75 eV below the conduction-band bottom.", "Counting from the valence-band top, the study from r²SCAN+rVV10's energies, in the same gap, has (+1/0) at 1.80 eV; (0/−1) at 1.84 eV.", "At a charge of −1, it has 4 O at 1.87 to 2.26 Å, where V had 4 O at 1.58 to 1.88 Å, and lies 0.5 Å off the site. At a charge of 0, with one unpaired electron and 74% of the atoms' spin on one O and one Ce, it has 4 O at 1.92 to 2.27 Å, where V had 4 O at 1.58 to 1.88 Å, and lies 0.8 Å off the site, and one O atom has moved 0.9 Å away from the defect's site. At a charge of +1, it has 5 O at 2.01 to 2.41 Å, where V had 4 O at 1.58 to 1.88 Å, and lies 0.7 Å off the site, and one O atom has moved 1.3 Å away from the defect's site.", "At a charge of +1, HSE06 leaves a force of 2.1 eV/Å, net of any in the perfect cell, on an atom, so that state might gain up to some tenths of an eV by relaxing.", "The charge 0 is stable by only 0.05 eV, which is within this method's error, so it may not be stable at all. In such a compound of V, HSE06's gap may be too wide as well as too narrow, and the levels' depths err with it.", "The remaining notes are on the crystal's structure and ground state.", "The crystal lies 26 meV per atom above another structure of this formula, one from our own calculations in space group P4/n."]}, "run_times": {"this_property": ["Our DFT code, r²SCAN single point (28 atoms, 32 k-points): 16 s on 4 vCPUs (AMD EPYC).", "Our DFT code, r²SCAN single point (28 atoms, 108 k-points): 9 s on 16 vCPUs (AMD EPYC).", "Our DFT code, r²SCAN single point with band energies, 3 runs (28 atoms, 32 k-points): from 8 s (bands at 30 k-points) to 13 s (bands at 67 k-points) on 16 vCPUs (AMD EPYC), summing to 29 s.", "Our DFT code, r²SCAN single point with band energies (28 atoms, 72 k-points, bands at 4 k-points): 19 s on 4 vCPUs (AMD EPYC).", "Our DFT code, HSE06 single point with band energies (28 atoms, 32 k-points, bands at 2 k-points): 3.0 min on 16 vCPUs (AMD EPYC).", "Our DFT code, r²SCAN DFPT Γ-point phonons, permittivity and Born charges with their ground state (28 atoms, 40 k-points, further k-points of its own for the field's response): 83 s on 16 vCPUs (AMD EPYC).", "pydefect, finite-size charge corrections, 10 runs: 2 to 3 s each on 4 vCPUs, summing to 25 s.", "Its runs, timed or not, include those on the perfect crystal, and the semilocal search for the defect's structures."]}}